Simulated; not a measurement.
{"formula": "Ho4RhIn", "space_group": "F-43m", "property": "optical response and colour of a metal", "method": {"name": "r²SCAN", "program": "our DFT code", "known_error": "In our tests on 21 metals, its reflectance near 633 nm missed the measured one by 4 percentage points in the median, but by 19 to 28 in copper, TiN and AuAl₂, and in an earlier test by 38 in VN."}, "notes": ["The spectrum is that of independent particles, without local fields or spin–orbit coupling. The free electrons' damping isn't calculated, but taken as 0.1 eV. The transitions between bands are smeared by 0.1 eV, and their lifetimes, which would smooth peaks and dips, are left out.", "A reflectance is a flat surface's at normal incidence, and the colour is that of its mirror reflection in daylight. They and ε are means over polarisations. The film is free-standing and has that mean ε, and the sunlight is AM1.5G. The sphere is far smaller than the wavelength, and a value for a range is a mean over photon energy. The dip is the lowest clear local minimum from 390 to 750 nm, and its place is only rough.", "The 4f electrons of Ho are held in the core, so every transition from or to them is missing.", "The lowest plasmon is taken as the first energy at which ε₁ rises through zero with an ε₂ under 2, or under 5 if that zero is sharp. The strongest peak of energy loss can lie far higher. Over 8 eV ε₁ often grazes zero, so the plasmon can be many eV wide, and another zero could have counted. Its energy hasn't been tested against measurement.", "The remaining notes are on the crystal's structure and ground state.", "Ho is calculated as trivalent, with its 4f electrons held in the core, so their moment and levels are left out. Its PAW file is pslibrary's, regenerated with an added f projector that was set by agreement with VASP."], "structure": {"cell": {"a": 13.512}, "sites": [["Ho", "16e", 0.0992, 0.0992, 0.0992], ["Ho", "24f", 0.3115, 0, 0], ["Ho", "24g", 0.5606, 0.25, 0.25], ["Rh", "16e", 0.8922, 0.8922, 0.8922], ["In", "16e", 0.3329, 0.3329, 0.3329]], "relaxed_in": "r²SCAN", "starting_structure": "a calculated one from the Materials Project"}, "values": {"unscreened_plasma_energy_of_free_electrons_eV": 1.23, "lowest_plasmon_eV": 12.79, "interband_onset_eV": null, "reflectance_percent": {"450 nm": 57, "550 nm": 49, "633 nm": 45, "650 nm": 47}, "permittivity_at_633_nm": {"ε1": 2.3, "ε2": 14}, "dip_in_reflectance": {"wavelength_nm": 610, "reflectance_percent": 45}, "interband_ε2": {"0.5 eV": 84, "0.75 eV": 47, "1 eV": 39, "1.25 eV": 33, "1.5 eV": 24, "2 eV": 14, "3 eV": 13, "5 eV": 7.6}, "colour_CIELAB": {"L*": 75, "a*": -1, "b*": -7, "C*": 7}, "sunlight_absorbed_by_an_opaque_piece_percent": 43, "daylight_through_a_10_nm_film_percent": 25, "absorption_of_a_small_sphere_in_water_um2_per_um3": {"400 to 700 nm": 15, "700 to 1350 nm": 5.6}, "mean_interband_ε2_from_800_to_2500_nm": 43}, "ground_state": {"method": "r²SCAN", "program": "our DFT code", "energy_above_hull_meV_per_atom": 0, "magnetic_order_without_4f_moments": "none"}, "notes_on_the_results": {"notes": ["The mean ε₁ first rises through zero at 0.82 eV, but with an ε₂ of 40 that is too damped to count as a plasmon. The lowest zero that is sharp, or has little loss, is the plasmon at 12.79 eV.", "Up to 8 eV, the mean ε₂ of the transitions between bands has a local peak of 20 at 2.4 eV. It is already over 1 at 0.3 eV, the lowest energy that is looked at, so no onset is given. A clear window, in which it stays under 1 just above the plasmon, is looked for only where the plasmon lies under 5 eV.", "Between 0.5 and 5 eV, a small sphere of it in water absorbs with its most prominent peak at 1.92 eV, where its cross-section for each volume is 13 μm² per μm³ and ε is 1.3 + 14i. By 5 eV that cross-section has risen further, to 70. The sphere's plasmon needs ε₁ near −3.5 and a small ε₂."]}, "run_times": {"this_property": ["Our DFT code, r²SCAN single point with independent-particle optics (24 atoms, 5×5×5 k-mesh, 418 bands, k·p interpolation between the k-points): 4.6 min on 4 vCPUs (AMD EPYC)."]}}